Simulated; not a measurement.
{"property": "binding of a point defect to a dislocation", "host": "InP", "host_structure": "zinc-blende", "dislocation": "Lomer edge dislocation", "burgers_vector": "1/2⟨110⟩, 4.18 Å long", "line": "⟨110⟩", "glide_plane": "{001}", "core": "In core", "form": "5/7 ring (rings as seen along the line)", "defect": "Cd in place of In", "series": ["Substitutes for In, and its vacancy, at the Lomer edge dislocation (In core) in InP, by defect", "Cd in place of In at the dislocations of InP, by dislocation"], "definition": "The defect's energy in the perfect crystal less that at its best place found at the core, each over the same cell without it, so that a positive value means attraction. The defect is defined by the atoms added and removed, and may take any shape. The main value has the Fermi level at the middle of each method's own gap, and on each side the charge that HSE06 makes stable there, among those found. The cores' own bands keep their filling.", "cell": "A periodic cell of 560 atoms, 16.7 Å long along the line, has two straight dislocations of opposite sign. Each lies 21 Å from the nearest other, and the cell was strained to cancel its mean stress, except along the line. The two cores are chemically unlike, and can carry opposite charges, which shifts each one's electrostatic potential. One dislocation takes the defect.", "method": "Plane-wave PAW DFT in our DFT code, at 0 K, with no vibrations or spin–orbit coupling. Every run has a cutoff of 330 eV (the middle of its fade, and below the program's default for many elements) and Gaussian smearing of 0.01 eV. r²SCAN relaxed the structures, at its own lattice. The values in HSE06 and a dielectric-dependent r²SCAN hybrid (10.3% exact exchange, which is 1/ε∞ in r²SCAN) are single points on those. Each supercell's energy follows our DFT code's search for lower electronic states, magnetic ones included. The reference is a perfect supercell of 576 atoms with the same length along the line. Forces are under 0.02 eV/Å, at the k-point (¼, ¼, ¼). Charged cells have Kumagai and Oba's correction, with r²SCAN's static permittivity (a mean of 12.7), and the two cells are aligned by the potential at the atoms farthest from the cores. A charge counts only where our own test finds its carriers bound to the defect, and not spread through the cell or along a core. A carrier that only a hybrid's own relaxation would trap is missed.", "search": "At the core the learned potential PET-MAD made 54 relaxations, from unlike sites and from random leaps. At each charge of the main search another learned potential relaxed 32 starts. DFT relaxed 28 structures: the lowest of those and some sites picked for their strain or bonding, and at other charges its own lowest and some with a bond opened. The perfect crystal was searched likewise, with 4 in DFT.", "known_errors": "This kind of calculation missed its small check against measurements. In Si, r²SCAN binds neutral O 44% and neutral B 90% more strongly than measured, and neutral Au 53% more weakly, though measurements average over sites. A weaker check of sites, mostly against images of nitride alloys, passed with 9 of 10: in eight cases in GaN, AlN and diamond (four from one experiment) r²SCAN puts the solute on the observed side of the core, as its size alone would, and in GaN it picks the dislocation that gathers more Al, but not the one that gathers more Mg. Binding energies in other hosts, and the charge levels, are unchecked. In 15 repeats, a cell with 1.8 times the atoms changed r²SCAN's binding by 0.025 eV (3%) on average, and by up to 0.08 eV (20%) for a charged dopant in GaAs. In 5, a longer line changed it by 0.016 eV (1%) on average. In 29 random cases, two searches from different seeds, one twice as wide and neither with exchanges of atoms, gave main values within 0.05 eV in 25. For a vacancy and an interstitial in SiC they differed by 0.6 and 0.7 eV (19 and 66%). In 6 cases the energy at some charge differed by over 0.1 eV, so the other charges and the levels are less sure. On 67 bindings in 14 semiconductors, r²SCAN in VASP differed by 0.024 eV (2%) on average, and at most by 0.18 eV (43%), for Cu in InP. That leaves out five in which VASP ended in another spin state, and those in which it gave no value. In 58 tests of r²SCAN, PBEsol and RPBE on small cells, these settings gave forces within 0.5% of those at 600 eV with the default cores.", "doubts": ["A charged defect's binding here includes the electrostatic potential of a charged line, which depends on the distance to the other core, and in a real crystal on its screening.", "Some of these results are doubtful; see the notes after them."], "charge": {"at_the_core": 1, "in_the_perfect_crystal": -1}, "binding_energy_eV": {"r²SCAN": 0.15, "HSE06": 0.4, "dielectric-dependent r²SCAN hybrid": 0.22}, "agreement": "All find attraction. They span 0.25 eV, or 97% of their mean size.", "by_charge": {"+3": {"r²SCAN at the core": "3 P at 2.46–2.47 Å, 0.0 μB, but not stable while the clean core is neutral, so the core itself may hold these carriers", "r²SCAN in the perfect crystal": "not calculated"}, "+2": {"r²SCAN at the core": "3 P at 2.46–2.47 Å, 1.0 μB, but not stable while the clean core is neutral, so the core itself may hold these carriers", "r²SCAN in the perfect crystal": "not calculated"}, "+1": {"r²SCAN at the core": "3 P at 2.46–2.48 Å, 0.0 μB", "r²SCAN in the perfect crystal": "leaves holes in a band"}, "0": {"r²SCAN at the core": "4 P at 2.65–2.68 Å, 1.0 μB", "r²SCAN in the perfect crystal": "leaves holes in a band"}, "−1": {"r²SCAN at the core": "4 P at 2.64–2.68 Å, 0.0 μB", "r²SCAN in the perfect crystal": "4 P at 2.56 Å, 0.0 μB", "binding_eV": {"r²SCAN": 0.13, "HSE06": 0.13}}}, "charge_levels": {"about": "Transitions between the charges that count, in eV above the perfect crystal's valence edge, so with no shallow, hydrogen-like ones. HSE06 has only the charges that r²SCAN makes stable, or nearly so, in or near its gap, at the core or in the crystal. The core's are given only within the window in which the clean core stays neutral, as judged by the clean array's bands and by opening a bond to trap two carriers.", "r²SCAN": {"crystal's_gap": 1.03, "in_the_perfect_crystal": "none found", "window": [0.37, 0.61], "at_the_core": {"+1/−1": 0.53}, "binding_eV_with_the_Fermi_level_at_the_window's_ends": [0.44, 0.13]}, "HSE06": {"crystal's_gap": 1.36, "in_the_perfect_crystal": "none found", "window": [0.59, 0.91], "at_the_core": {"+1/−1": 0.81}, "binding_eV_with_the_Fermi_level_at_the_window's_ends": [0.58, 0.13]}}, "by_place": {"about": "r²SCAN's binding at each unlike place that it relaxed, with the charge −1 there and in the perfect crystal. It leaves out 2 where the defect didn't hold that charge or the other dislocation changed, which may be lower. ", "columns": ["x from the core's middle (Å)", "y", "the clean site's volume (% over the crystal's)", "nearest atoms", "binding (eV)"], "rows": [[0.0, 4.0, 9.9, "4 P at 2.64–2.68 Å", 0.13], [-9.4, -1.5, 0.7, "4 P at 2.55–2.64 Å", 0.08], [-2.4, 1.2, 9.2, "4 P at 2.59–2.77 Å", 0.06], [10.4, 7.4, -0.2, "4 P at 2.54–2.57 Å", 0.02, "between the dislocations"], [5.2, -1.6, 0.0, "4 P at 2.55–2.65 Å", -0.06], [0.0, -4.9, -9.2, "4 P at 2.51 Å", -0.72]]}, "structures_in_r²SCAN": {"about": "Of the main states. Atoms are given in Å from the guest, with z along the line, and at the core y normal to {001}. The crystal's nearest neighbours are 2.56 Å apart. A Löwdin charge depends on its basis, and suits only a comparison of the two places.", "clean_core": {"period_ang": 4.18, "in_8.35_ang_of_line": {"rings_of_3_4_5_or_7_atoms": {"5": 4, "7": 4}, "atoms_without_their_four_usual_neighbours": {"In bonded to 1 In and 3 P": 4}}, "shortest_and_longest_bonds_ang": {"In–P": [2.47, 2.79], "In–In": [2.74, 2.74]}, "least_and_greatest_bond_angle_deg": [99, 133]}, "at_the_core": {"ang_from_the_core's_middle": 3.0, "side": "the extra half-plane's (compressed)", "clean_site's_Voronoi_volume_percent_over_the_crystal's": 5.7, "clean_site's_neighbours": {"In": 1, "P": 3}, "electron's_potential_energy_at_the_clean_site_over_the_far_atoms'_eV": 0.84, "nearest_atoms": "3 P at 2.46–2.48 Å", "ang_off_its_site": 0.57, "host_atoms_that_moved_over_0.3_bonds": 0, "Lowdin_charge_e": 1.24, "moment_added_to_the_cell_muB": 0.0, "charge_correction_eV": 0.05, "atoms": ["Cd 0.00 0.00 0.00", "P -0.03 -1.11 2.19", "P -0.03 -1.11 -2.19", "P -1.19 2.17 0.00", "In -3.44 0.72 0.00", "In 3.75 -0.03 0.00", "In -2.09 -2.50 2.11", "In -2.09 -2.50 -2.12", "In 1.84 -2.72 2.10", "In 1.84 -2.72 -2.10", "In -0.66 3.53 2.10", "In -0.66 3.53 -2.10", "In 0.47 0.31 4.23", "In 0.47 0.31 -4.23", "P -3.89 -0.75 -2.08", "P -3.89 -0.75 2.08", "P -2.21 -3.89 0.00", "P 1.87 -4.07 0.00", "P 3.77 -1.13 2.20", "P 3.77 -1.13 -2.20"]}, "in_the_perfect_crystal": {"nearest_atoms": "4 P at 2.56 Å", "ang_off_its_site": 0.0, "host_atoms_that_moved_over_0.3_bonds": 0, "Lowdin_charge_e": 1.3, "moment_added_to_the_cell_muB": 0.0, "charge_correction_eV": 0.06, "atoms": ["Cd 0.00 0.00 0.00", "P 1.21 -0.85 -2.09", "P 1.21 -0.85 2.09", "P -2.41 -0.85 0.00", "P 0.00 2.56 0.00", "In 0.02 -0.01 4.16", "In 0.02 -0.01 -4.16", "In -2.42 -3.38 0.00", "In -3.61 -0.01 2.06", "In -3.61 -0.01 -2.06", "In 1.21 -3.38 -2.10", "In -1.19 3.41 2.06", "In 1.21 -3.38 2.10", "In -1.19 3.41 -2.06", "In 2.38 3.41 0.00", "In 3.59 -0.02 -2.10", "In 3.59 -0.02 2.10"]}}, "notes_on_the_results": {"doubts": ["So whatever happens over about 5 Å from a core may owe more to the cell than to a lone dislocation."]}, "run_times": ["r²SCAN relaxation of the host alone in the dipole's cell, with a search for lower electronic states, in our DFT code (560 atoms): 52 s on one H200.", "a search of a defect's sites and shapes, with the learned potential PET-MAD, 2 runs (560 to 576 atoms): 158 to 382 s each on 16 vCPUs (AMD EPYC).", "r²SCAN relaxation of the defect in the dipole's cell, with a search for lower electronic states, in our DFT code, 28 runs (560 atoms): 47 to 158 s each on one H100.", "relaxations with a learned potential, and not DFT, 8 runs (560 to 576 atoms): 3 to 12 s each on one shared H100.", "r²SCAN relaxation of the host after the guest has left, in the dipole's cell, with a search for lower electronic states, in our DFT code (560 atoms): 68 s on one H100.", "HSE06 single point of the defect in the dipole's cell, with a search for lower electronic states, in our DFT code, 5 runs (560 atoms): 112 to 119 s each on one H100.", "HSE06 single point of the host alone in the dipole's cell, with a search for lower electronic states, in our DFT code (560 atoms): 99 s on one H200.", "r²SCAN relaxation of carriers that the clean core traps, in the dipole's cell, with a search for lower electronic states, in our DFT code (560 atoms): 52 s on one H200.", "HSE06 single point of carriers that the clean core traps, in the dipole's cell, with a search for lower electronic states, in our DFT code (560 atoms): 107 s on one H100.", "r²SCAN relaxation of carriers that the clean core traps, in the dipole's cell, with a search for lower electronic states, in our DFT code (560 atoms): 63 s on one H100.", "dielectric-dependent r²SCAN hybrid single point of the defect in the dipole's cell, with a search for lower electronic states, in our DFT code (560 atoms): 139 s on one H100.", "dielectric-dependent r²SCAN hybrid single point of the host alone in the dipole's cell, with a search for lower electronic states, in our DFT code (560 atoms): 132 s on one H200.", "r²SCAN relaxation of the host alone in the perfect supercell, with a search for lower electronic states, in our DFT code (576 atoms): 46 s on one H100.", "r²SCAN relaxation of the defect in the perfect supercell, with a search for lower electronic states, in our DFT code, 4 runs (576 atoms): 50 to 115 s each on one H100.", "HSE06 single point of the defect in the perfect supercell, with a search for lower electronic states, in our DFT code (576 atoms): 125 s on one H100.", "HSE06 single point of the host alone in the perfect supercell, with a search for lower electronic states, in our DFT code (576 atoms): 111 s on one H200.", "dielectric-dependent r²SCAN hybrid single point of the defect in the perfect supercell, with a search for lower electronic states, in our DFT code (576 atoms): 166 s on one H100.", "dielectric-dependent r²SCAN hybrid single point of the host alone in the perfect supercell, with a search for lower electronic states, in our DFT code (576 atoms): 148 s on one H200."]}